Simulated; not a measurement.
{"material": "amorphous C₃₈H₃₁Si₃₁ at 2.325 g/cm³", "nominal_atomic_percent": {"C": 38.0, "H": 31.0, "Si": 31.0}, "how_its_cells_were_made": "Learned potentials (NEPs) cooled 6 melts of about 129 atoms (starting temperature 3400 to 3900 K) at 7.8 to 34 K/ps, at the stated density. Of several coolings of each, the amorphous one of lowest energy was annealed by the learned potential PET-MAD. The amorphous ones were 6 from the NEP fitted to PBEsol. VASP, in r²SCAN+rVV10 without spin, then relaxed each glass's atoms at 0 K. Springs hindered gas molecules from forming while it was hot. The density is an input. So fast a quench leaves far more dangling bonds than a real film has, and the composition may really crystallise or unmix.", "cell": "Number 1 of 6. One cell's values scatter about the glass's.", "atoms_in_the_cell": {"C": 49, "H": 40, "Si": 40}, "structure": {"method": "A learned potential's quench, last relaxed in r²SCAN+rVV10 by our DFT code.", "cubic_cell_side_angstrom": 10.776, "positions_angstrom": {"C": [[1.63, 9.13, 9.31], [8.77, 4.64, 8.48], [0.92, 4.39, 7.99], [1.84, 4.76, 4.8], [9.12, 5.25, 4.61], [1.14, 2.28, 6.35], [2.71, 4.62, 1.85], [7.13, 10.61, 4.01], [9.95, 0.9, 4.48], [5.53, 1.56, 1.73], [9.5, 10.47, 9.53], [9.46, 8.43, 4.42], [4.45, 5.81, 6.44], [9.58, 3.99, 5.4], [4.33, 7.57, 1.14], [0.26, 10.16, 6.86], [5.16, 6.23, 0.94], [0.17, 5.69, 0.03], [7.54, 6.81, 6.68], [6.89, 4.18, 0.26], [5.88, 7.97, 3.01], [3.93, 2.91, 5.85], [7.97, 10.2, 1.23], [4.3, 8.63, 8.17], [4.15, 10.26, 3.47], [10.66, 8.71, 1.07], [2.78, 0.04, 0.8], [8.1, 7.07, 10.1], [6.77, 3.73, 6.51], [0.72, 6.65, 2.85], [0.03, 0.88, 1.4], [5.79, 8.46, 8.54], [2.89, 7.55, 0.51], [10.61, 3.61, 2.69], [2.17, 7.72, 5.8], [5.71, 0.92, 7.11], [8.22, 2.32, 2.43], [8.14, 9.81, 6.73], [6.02, 4.4, 3.05], [1.08, 1.3, 9.12], [3.74, 6.88, 3.56], [2.82, 10.75, 6.44], [1.17, 9.66, 3.72], [8.68, 6.31, 1.86], [9.71, 2.91, 10.31], [9.07, 1.75, 7.41], [2.26, 1.77, 3.49], [4.51, 7.56, 2.62], [5.3, 8.88, 5.8]], "H": [[3.71, 9.41, 2.94], [7.68, 8.08, 10.1], [5.93, 4.14, 10.52], [7.19, 2.42, 9.16], [8.36, 7.08, 2.58], [3.54, 10.36, 4.36], [9.79, 8.05, 8.18], [2.96, 4.0, 0.99], [5.49, 1.33, 0.65], [2.11, 9.44, 3.23], [6.4, 7.2, 3.6], [0.7, 8.59, 9.13], [10.58, 4.95, 0.76], [3.15, 2.81, 8.47], [7.91, 9.27, 1.8], [10.24, 6.8, 6.41], [7.31, 10.06, 0.36], [4.86, 8.44, 0.73], [4.81, 5.78, 10.77], [6.48, 8.19, 2.13], [5.36, 1.45, 8.02], [10.28, 8.63, 5.13], [6.8, 0.62, 4.7], [8.08, 5.08, 4.3], [1.64, 5.2, 8.19], [3.76, 3.12, 6.91], [7.19, 0.35, 8.97], [4.35, 6.9, 4.46], [3.56, 10.69, 0.04], [6.38, 5.66, 8.5], [6.73, 5.24, 3.0], [3.98, 5.41, 7.35], [1.9, 2.66, 0.49], [1.59, 7.26, 6.61], [8.42, 10.45, 9.6], [6.01, 2.02, 4.56], [6.09, 9.25, 9.24], [6.08, 4.0, 4.05], [5.94, 7.52, 9.07], [2.66, 6.57, 8.68]], "Si": [[8.69, 10.12, 4.84], [5.66, 2.41, 5.96], [2.99, 7.88, 9.32], [9.97, 1.45, 9.11], [0.62, 4.05, 6.06], [1.6, 10.58, 8.08], [8.02, 3.49, 9.77], [9.65, 9.5, 7.86], [10.78, 8.37, 2.97], [7.88, 6.21, 8.45], [9.83, 2.48, 1.37], [9.98, 5.41, 2.95], [6.25, 5.4, 6.66], [6.78, 8.51, 6.88], [7.21, 0.71, 2.37], [1.95, 6.54, 4.25], [4.37, 5.17, 2.64], [4.51, 10.19, 6.92], [7.12, 6.0, 0.69], [1.68, 3.63, 3.16], [0.66, 0.62, 3.23], [3.72, 0.89, 2.36], [1.77, 9.13, 0.45], [9.43, 2.66, 3.93], [6.63, 3.17, 1.84], [9.7, 7.08, 0.44], [1.57, 9.51, 5.62], [1.7, 2.69, 8.1], [8.54, 3.53, 6.92], [1.71, 6.14, 1.19], [3.99, 7.66, 6.47], [5.68, 9.48, 4.11], [2.61, 1.67, 5.44], [9.04, 6.86, 5.52], [9.77, 10.26, 0.61], [3.69, 4.57, 5.07], [7.51, 0.58, 7.55], [10.43, 4.52, 9.37], [10.48, 1.11, 6.25], [1.48, 1.26, 0.21]]}}, "density": {"method": "It's an input.", "g_per_cm3": 2.33}, "pressure": {"method": "The static pressure at that density, in r²SCAN+rVV10 by our DFT code.", "known_error": "It was within 1.5 GPa of VASP's in 19 films. It depends on the quench, and isn't a prediction of a deposited film's stress.", "gpa": -2.7}, "thermal_conductivity": {"method": "Calculated by the harmonic theory of Allen and Feldman, in r²SCAN+rVV10 without spin, by our plane-wave PAW DFT code. That relaxed the cell's atoms again at its volume, to 0.003 eV/Å, and found its force constants by perturbation theory, at 500 eV and the k-point (¼, ¼, ¼). They were interpolated to 4×4×4 wavevectors, with the long-ranged forces of the Born charges. A mode's diffusivity sums its couplings to the others by the heat flux, and we gave that sum's delta function a Gaussian's standard deviation of 1.8 meV, which is four spacings of the lower half of the modes. The modes have Bose–Einstein statistics, and the structure is frozen at every temperature. Anharmonicity, the long free paths of sound waves, any electrons' heat and a film's interfaces are left out.", "known_error": "It failed its check, and can read far too low. For 17 films of silicon nitride, silicon and carbon at room temperature, it gave a median 0.7 of the measured value, and 0.4 to 1.0 for eight in ten. It told them apart no better than one constant does. Hydrogenated silicon came out at a third of the measured value, and a bulk diamond-like carbon at under a tenth. Three carbon films read 0.8 to 1.5 at room temperature, and 0.4 to 0.9 at 100 K.", "cautions": ["Some of these results are doubtful; see the notes after them."], "at_300_k_w_per_m_k": 1.07, "along_x_y_and_z_at_300_k_w_per_m_k": [1.09, 1.12, 1.01], "by_temperature_w_per_m_k": {"100 K": 0.428, "150 K": 0.673, "200 K": 0.851, "250 K": 0.979, "300 K": 1.07, "400 K": 1.19, "500 K": 1.26, "600 K": 1.31}, "notes_on_the_results": {"cautions": ["In this cell, halving or doubling the Gaussian changes the value at 100 K by 21%."]}}, "dielectric_response": {"method": "Perturbation theory in r²SCAN+rVV10 by our DFT code, on a shifted 2×2×2 mesh, with the ions' part from the harmonic modes at Γ. One soft mode can dominate that part in a cell.", "known_error": "These weren't checked against measurements, and defect levels in a quenched cell's gap can inflate them. In 16 cells the electronic constant was a median 7% above that of a method in VASP, and the static one 11%.", "electronic_dielectric_constant": 5.59, "static_dielectric_constant": 8.1, "mean_born_charges_e": {"C": -1.94, "H": -0.12, "Si": 2.49}}, "run_times": ["r²SCAN+rVV10 relaxation, perturbation theory with a field and Allen–Feldman sums in our DFT code (129 atoms): 651 s on 16 vCPUs (AMD EPYC)."]}